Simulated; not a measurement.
{"formula": "Ca3MgO4", "space_group": "Cmmm", "property": "point defect", "of": {"defect": "Al on Mg's site"}, "method": {"name": "r²SCAN supercell at one k-point, searched from several starting structures in PBEsol, corrected for its size, and set against HSE06's band edges", "program": "VASP 6.6.1, with our DFT code for the band edges and the permittivity, and pydefect 0.10.1 for the correction"}, "notes": ["Charges from +1 to −1 were calculated, in a supercell of 72 atoms whose images lie 9.9 Å apart. There, at one mean-value k-point, away from Γ, VASP relaxed ten defect structures with PBEsol, and then, with r²SCAN, the best at each charge that the defect held. A relaxation stops, often at its first step in the second functional, once it is predicted to gain under 4 meV more in the first or 8 meV in the second, and that gain is counted. One that runs out of steps may have up to 50 meV left. The size correction (after Kumagai and Oba) uses a static permittivity of 16.3 to 19.0 by axis.", "The remaining notes are on the crystal's structure and ground state.", "The gap in r²SCAN is typically 20 to 30% too narrow, by our tests."], "caution": "Some of these results are doubtful; see the notes after them.", "structure": {"cell": {"a": 6.602, "b": 9.329, "c": 3.302}, "sites": [["Ca", "2a", 0, 0, 0], ["Ca", "4f", 0.25, 0.25, 0.5], ["Mg", "2b", 0.5, 0, 0], ["O", "4h", 0.2641, 0, 0.5], ["O", "4i", 0, 0.2577, 0]], "relaxed_in": "r²SCAN", "starting_structure": "a calculated one from the Alexandria database"}, "values": {"host_band_gap_eV": 5.61, "stable_charges": null, "transition_levels": [{"charges": "+1/0", "above_valence_band_eV": null, "below_conduction_band_eV": null}, {"charges": "0/-1", "above_valence_band_eV": null, "below_conduction_band_eV": null}], "formation_energy_with_fermi_level_at_valence_band_top_eV": {"+1": -2.99, "0": null, "-1": 7.59}, "formation_energy_with_fermi_level_in_mid_gap_eV": -0.18, "growth_for_these_energies": {"favours_the_defect": "most", "chemical_potentials_from_elements_at_0_K_eV": {"Al": -0.11, "Mg": -0.38}, "in_equilibrium_with": ["the phases into which the crystal would decompose, in its place", "solid CaO from the Materials Project", "solid MgO from the Materials Project", "solid CaAl₂ from the Materials Project", "solid Ca₂Al₂O₅ from the Materials Project"]}, "unpaired_electrons": {"+1": 0, "0": 1, "-1": 0}}, "ground_state": {"method": "r²SCAN", "program": "our DFT code", "energy_above_hull_meV_per_atom": 85, "magnetic_order": "none"}, "notes_on_the_results": {"notes": ["Aligned by the mean electrostatic potential, HSE06's valence-band top lies 0.76 eV below r²SCAN's, and its conduction-band bottom 0.38 eV above r²SCAN's, whose gap is 4.47 eV with the supercell's settings. Unless it is said below, a deep level stays put while those edges move, so its depth changes by that edge's shift.", "The charges' crossing (+1/−1) lies 5.29 eV above the valence-band top.", "At a charge of +1, it has 6 O at 2.01 to 2.10 Å, where Mg had 6 O at 2.27 Å. At a charge of −1, it has 3 O at 1.94 to 2.13 Å, where Mg had 6 O at 2.27 Å (of which 3 O are now 2.96 to 3.10 Å away), and lies 0.5 Å off the site. At a charge of 0 the defect has the localised electron. 32% of its orbital is on one Al, with 44% in all on four O nearby. The Al's 6 bonds to O, of 2.01 to 2.10 Å, change by between −0.19 and +0.79 Å. The Al moves 0.46 Å relative to those neighbours.", "These energies put the crystal 85 meV per atom above its competing phases of other formulas, so it is taken as level with them, which narrows the chemical potentials' range or fixes them.", "The following capture's numbers are only for information, and aren't settled, since the energy of one of its two charges isn't. At a charge of 0 the defect can capture a hole from the valence-band top, which frees 5.13 eV. The atoms then move, by 4.8 amu^½ Å in mass-weighted distance, and give 2.03 eV to phonons, so the emission peaks at 3.11 eV. Of that relaxation, 0.47 eV is the correction for the cell's size, mostly for the ions' polarisation beyond it. The motion and its forces are only those within the cell. By the forces that set off that motion, the phonons' mean energy is 48 meV, and so the Huang–Rhys factor is 42. That makes the band 0.73 eV wide at half its height in the cold, and 0.86 eV at 300 K. The two states' parabolas cross 1.2 eV up, which is the classical barrier to capture without light. Any error in HSE06's gap passes into these energies.", "At a charge of 0 the electron is loosely trapped. In our tests such ones came out up to 1.1 eV deeper than in HSE06, so that charge's energy and levels aren't settled.", "These numbers aren't settled, and are only for information. The charges that came out stable are +1, 0 and −1. With the Fermi level at the valence-band top, the formation energy came out at 2.14 eV at a charge of 0. A localised carrier's energy is from an orbital of the distorted cell without it, and moves with its band edge from r²SCAN to HSE06. Counted from the valence-band top, the runs put the level (+1/0) at 5.13 eV and the level (0/−1) at 5.45 eV.", "O₂ is taken as no richer than at 1000 K and 1 bar, and all else is at 0 K. With the Fermi level less than 2.99 eV above the valence-band top its energy is below zero, so it would form until it had pushed the Fermi level back. No growth is in equilibrium with so unstable a crystal. Its own atoms' chemical potentials are on average 0.08 eV higher than those that are used, and one element's may be many times that, which would shift the formation energies, but not the levels.", "Only the nearest neighbours are listed, so longer bonds may be left out. HSE06 often makes so wide a gap too narrow, by a few tenths of an eV or, in the widest, by over 2 eV, so levels may lie further from one edge or both than is given, and one just inside the true gap may be missed. The edges' error also passes into the formation energies of charged states, and of those with a shallow or localised carrier."], "on_the_method": {"known_error": "Twenty donors' levels were 0.15 eV from measured ones on average, but the seven deeper than 0.1 eV were 0.4 off and the worst 1.4; formation energies were 0.5 eV off for Schottky and Frenkel pairs, nearly all in halides, and a like calculation of neutral oxygen vacancies was 0.8 eV off."}}, "run_times": {"this_property": ["Our DFT code, r²SCAN single point (8 atoms, 96 k-points): 4 s on 4 vCPUs (AMD EPYC).", "Our DFT code, HSE06 single point with band energies (8 atoms, 54 k-points, bands at 1 k-point): 13 s on 16 vCPUs (AMD EPYC).", "Our DFT code, r²SCAN single point with band energies (8 atoms, 225 k-points, bands at 4 k-points): 6 s on 4 vCPUs (AMD EPYC).", "Our DFT code, r²SCAN DFPT Γ-point phonons, permittivity and Born charges with their ground state (8 atoms, 96 k-points, further k-points of its own for the field's response): 14 s on 16 vCPUs (AMD EPYC).", "pydefect, finite-size charge corrections, 13 runs: 2 to 4 s each on 4 vCPUs (AMD EPYC), summing to 35 s.", "Its runs, timed or not, include those on the perfect crystal, and any on an element, but not those behind its hull of competing phases."]}}